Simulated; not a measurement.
{"material": "amorphous Ti₀.₈Hf₀.₂O₂ on 4H-SiC", "family": "amorphous insulators on GaN and silicon carbide", "design": {"channel": "4H-SiC", "host": "Ti", "guest": "Hf", "share": 0.2, "nitrogen": 0}, "what": "one periodic stack of amorphous Ti₀.₈Hf₀.₂O₂ and 4H-SiC(0001), with two interfaces", "formula": "Hf6Ti24C120H24O72Si120", "method": "Quenched from the melt with the learned potential PET-MAD, and partly relaxed in r²SCAN with the channel's inner planes held. The barriers use this stack's line-up, HSE06 edges for the channel, and dielectric-dependent PBE0 edges for the vibrating glass. The channel is two mirrored halves, whose backs are capped with hydrogen and face each other across a gap.", "check_against_measurements": {"summary": "Barriers for holes were compared with 18 photoemission values from three groups, mostly of simple oxides on GaN. A change of insulator within one group's values was 0.63 eV off, against 1.03 eV for predicting no change, but among the metal oxides alone it was hardly better than predicting no change. Barriers for electrons failed the same check (1.6 eV off, no better than no change), and oxynitrides, the interface's own dipole and the other properties are unchecked.", "properties": {"barrier for holes": {"bar": "missed, with an error in a change of 0.63 eV, where 0.5 was allowed and predicting no change gives 1.03", "least_change_taken_as_resolved": "0.65 eV"}}, "failed": {"barrier for electrons": "an error in a change of 1.63 eV, against a bar of 0.50 and 1.60 for predicting no change"}}, "known_limit": "Against 12 measured cases on GaN and SiC, ten of this method's conduction edges were within about 0.8 eV, as often high as low. MgO's was about 3 eV too low, and that of an oxide of Al and Ti 1.5 eV too high. So a change in the barrier for electrons between insulators was no better than predicting none.", "caveats": ["By our own rule, a cell is partly crystallised if its cations' strongest Bragg peak is over half a perfect crystal's. Glassy ones have 0.15 to 0.4 of it, and some lie between.", "The hybrid's gaps of these glasses can miss those of real films by about 2 eV either way. Silica's is 9.9 eV against a measured 8.9 (Afanas'ev and Stesmans, 2000), and MgO's barriers on GaN are 2.3 eV for holes and 0.1 for electrons, against a measured 1.2 and 2.8 (Supardan and colleagues, 2019)."], "quench_ps": 13.8, "partly_crystallised": false, "strongest_bragg_peak_of_the_cations": 0.234, "barriers_ev": {"electrons": -0.574, "holes": 2.243}, "r2scan_gap_at_one_k_point_ev": 1.563, "largest_force_left_ev_angstrom": 0.87, "structure_from_learned_potential": {"lattice_angstrom": [[9.228, 5.328, 0.0], [-9.228, 5.328, 0.0], [0.0, 0.0, 42.748]], "sites_fractional": [["Si", 0.0012, 0.5044, 0.644], ["Si", 0.1689, 0.8364, 0.6412], ["Si", 0.9981, 0.9963, 0.6427], ["Si", 0.1609, 0.3281, 0.6415], ["Si", 0.3358, 0.6636, 0.6424], ["Si", 0.3324, 0.1658, 0.6397], ["Si", 0.4992, 0.4975, 0.6405], ["Si", 0.6661, 0.8337, 0.6411], ["Si", 0.5033, 0.0015, 0.6409], ["Si", 0.6657, 0.3338, 0.6389], ["Si", 0.8297, 0.6676, 0.6424], ["Si", 0.8335, 0.1676, 0.6421], ["C", 0.1692, 0.6677, 0.6282], ["C", 0.336, 0.0006, 0.626], ["C", 0.163, 0.163, 0.6265], ["C", 0.3305, 0.4955, 0.6271], ["C", 0.4993, 0.832, 0.6268], ["C", 0.4982, 0.332, 0.6252], ["C", 0.6652, 0.667, 0.6263], ["C", 0.8343, 0.0007, 0.6271], ["C", 0.6687, 0.1677, 0.6261], ["C", 0.835, 0.5035, 0.6272], ["C", 0.9981, 0.8314, 0.6272], ["C", 0.9981, 0.3358, 0.6275], ["Si", 0.1671, 0.6666, 0.5831], ["Si", 0.3339, 1.0, 0.5821], ["Si", 0.1654, 0.1657, 0.5824], ["Si", 0.3326, 0.4991, 0.5826], ["Si", 0.4995, 0.8328, 0.5825], ["Si", 0.4994, 0.3331, 0.5816], ["Si", 0.6667, 0.6669, 0.5823], ["Si", 0.8339, 0.0003, 0.5826], ["Si", 0.6673, 0.1667, 0.5821], ["Si", 0.8344, 0.5013, 0.5827], ["Si", 0.9992, 0.8329, 0.5827], ["Si", 0.9993, 0.334, 0.5829], ["C", 0.1667, 0.5, 0.5676], ["C", 0.3333, 0.8333, 0.5676], ["C", 0.1667, 1.0, 0.5676], ["C", 0.3333, 0.3333, 0.5676], ["C", 0.5, 0.6667, 0.5676], ["C", 0.5, 0.1667, 0.5676], ["C", 0.6667, 0.5, 0.5676], ["C", 0.8333, 0.8333, 0.5676], ["C", 0.6667, 1.0, 0.5676], ["C", 0.8333, 0.3333, 0.5676], ["C", 0.0, 0.6667, 0.5676], ["C", 0.0, 0.1667, 0.5676], ["Si", 0.1667, 0.5, 0.5233], ["Si", 0.3333, 0.8333, 0.5233], ["Si", 0.1667, 1.0, 0.5233], ["Si", 0.3333, 0.3333, 0.5233], ["Si", 0.5, 0.6667, 0.5233], ["Si", 0.5, 0.1667, 0.5233], ["Si", 0.6667, 0.5, 0.5233], ["Si", 0.8333, 0.8333, 0.5233], ["Si", 0.6667, 1.0, 0.5233], ["Si", 0.8333, 0.3333, 0.5233], ["Si", 0.0, 0.6667, 0.5233], ["Si", 0.0, 0.1667, 0.5233], ["C", 0.1667, 0.6667, 0.5085], ["C", 0.3333, 0.0, 0.5085], ["C", 0.1667, 0.1667, 0.5085], ["C", 0.3333, 0.5, 0.5085], ["C", 0.5, 0.8333, 0.5085], ["C", 0.5, 0.3333, 0.5085], ["C", 0.6667, 0.6667, 0.5085], ["C", 0.8333, 0.0, 0.5085], ["C", 0.6667, 0.1667, 0.5085], ["C", 0.8333, 0.5, 0.5085], ["C", 0.0, 0.8333, 0.5085], ["C", 0.0, 0.3333, 0.5085], ["Si", 0.1667, 0.6667, 0.4643], ["Si", 0.3333, 0.0, 0.4643], ["Si", 0.1667, 0.1667, 0.4643], ["Si", 0.3333, 0.5, 0.4643], ["Si", 0.5, 0.8333, 0.4643], ["Si", 0.5, 0.3333, 0.4643], ["Si", 0.6667, 0.6667, 0.4643], ["Si", 0.8333, 0.0, 0.4643], ["Si", 0.6667, 0.1667, 0.4643], ["Si", 0.8333, 0.5, 0.4643], ["Si", 0.0, 0.8333, 0.4643], ["Si", 0.0, 0.3333, 0.4643], ["C", 1.0, 0.5, 0.4498], ["C", 0.1667, 0.8333, 0.4498], ["C", 0.0, 0.0, 0.4498], ["C", 0.1667, 0.3333, 0.4498], ["C", 0.3333, 0.6667, 0.4498], ["C", 0.3333, 0.1667, 0.4498], ["C", 0.5, 0.5, 0.4498], ["C", 0.6667, 0.8333, 0.4498], ["C", 0.5, 1.0, 0.4498], ["C", 0.6667, 0.3333, 0.4498], ["C", 0.8333, 0.6667, 0.4498], ["C", 0.8333, 0.1667, 0.4498], ["Si", 1.0, 0.5, 0.4055], ["Si", 0.1667, 0.8333, 0.4055], ["Si", 0.0, 0.0, 0.4055], ["Si", 0.1667, 0.3333, 0.4055], ["Si", 0.3333, 0.6667, 0.4055], ["Si", 0.3333, 0.1667, 0.4055], ["Si", 0.5, 0.5, 0.4055], ["Si", 0.6667, 0.8333, 0.4055], ["Si", 0.5, 1.0, 0.4055], ["Si", 0.6667, 0.3333, 0.4055], ["Si", 0.8333, 0.6667, 0.4055], ["Si", 0.8333, 0.1667, 0.4055], ["C", 0.1667, 0.6667, 0.3907], ["C", 0.3333, 0.0, 0.3907], ["C", 0.1667, 0.1667, 0.3907], ["C", 0.3333, 0.5, 0.3907], ["C", 0.5, 0.8333, 0.3907], ["C", 0.5, 0.3333, 0.3907], ["C", 0.6667, 0.6667, 0.3907], ["C", 0.8333, 0.0, 0.3907], ["C", 0.6667, 0.1667, 0.3907], ["C", 0.8333, 0.5, 0.3907], ["C", 0.0, 0.8333, 0.3907], ["C", 0.0, 0.3333, 0.3907], ["H", 0.1667, 0.6667, 0.3657], ["H", 0.3333, 0.0, 0.3657], ["H", 0.1667, 0.1667, 0.3657], ["H", 0.3333, 0.5, 0.3657], ["H", 0.5, 0.8333, 0.3657], ["H", 0.5, 0.3333, 0.3657], ["H", 0.6667, 0.6667, 0.3657], ["H", 0.8333, 0.0, 0.3657], ["H", 0.6667, 0.1667, 0.3657], ["H", 0.8333, 0.5, 0.3657], ["H", 0.0, 0.8333, 0.3657], ["H", 0.0, 0.3333, 0.3657], ["Si", 0.9998, 0.507, 0.9989], ["Si", 0.1693, 0.8405, 0.9996], ["Si", 0.997, 0.0026, 0.9994], ["Si", 0.1695, 0.3394, 0.9975], ["Si", 0.329, 0.6677, 0.0002], ["Si", 0.3325, 0.1676, 0.9983], ["Si", 0.4977, 0.5045, 0.0], ["Si", 0.6659, 0.8358, 0.0018], ["Si", 0.4988, 0.0051, 0.9985], ["Si", 0.6693, 0.3349, 0.0001], ["Si", 0.8292, 0.6671, 0.0009], ["Si", 0.8311, 0.1657, 0.9997], ["C", 0.1649, 0.6709, 0.0147], ["C", 0.3343, 0.004, 0.0147], ["C", 0.1662, 0.1698, 0.0129], ["C", 0.3315, 0.5029, 0.0152], ["C", 0.4973, 0.8364, 0.0136], ["C", 0.5004, 0.3357, 0.0131], ["C", 0.6646, 0.6688, 0.0155], ["C", 0.833, 0.0026, 0.0157], ["C", 0.6659, 0.1675, 0.0147], ["C", 0.8331, 0.5017, 0.0152], ["C", 0.9995, 0.8362, 0.0137], ["C", 0.9996, 0.3368, 0.0123], ["Si", 0.1661, 0.6672, 0.0588], ["Si", 0.3337, 0.0008, 0.0587], ["Si", 0.1667, 0.1675, 0.058], ["Si", 0.3327, 0.5003, 0.0588], ["Si", 0.4992, 0.834, 0.0585], ["Si", 0.4999, 0.3335, 0.0581], ["Si", 0.6661, 0.6668, 0.0592], ["Si", 0.8337, 0.0007, 0.0592], ["Si", 0.6663, 0.1666, 0.0588], ["Si", 0.8334, 0.5, 0.059], ["Si", 0.0002, 0.8341, 0.0585], ["Si", 0.0002, 0.3342, 0.0578], ["C", 0.1667, 0.5, 0.0735], ["C", 0.3333, 0.8333, 0.0735], ["C", 0.1667, 1.0, 0.0735], ["C", 0.3333, 0.3333, 0.0735], ["C", 0.5, 0.6667, 0.0735], ["C", 0.5, 0.1667, 0.0735], ["C", 0.6667, 0.5, 0.0735], ["C", 0.8333, 0.8333, 0.0735], ["C", 0.6667, 1.0, 0.0735], ["C", 0.8333, 0.3333, 0.0735], ["C", 0.0, 0.6667, 0.0735], ["C", 0.0, 0.1667, 0.0735], ["Si", 0.1667, 0.5, 0.1178], ["Si", 0.3333, 0.8333, 0.1178], ["Si", 0.1667, 1.0, 0.1178], ["Si", 0.3333, 0.3333, 0.1178], ["Si", 0.5, 0.6667, 0.1178], ["Si", 0.5, 0.1667, 0.1178], ["Si", 0.6667, 0.5, 0.1178], ["Si", 0.8333, 0.8333, 0.1178], ["Si", 0.6667, 1.0, 0.1178], ["Si", 0.8333, 0.3333, 0.1178], ["Si", 0.0, 0.6667, 0.1178], ["Si", 0.0, 0.1667, 0.1178], ["C", 0.1667, 0.6667, 0.1326], ["C", 0.3333, 0.0, 0.1326], ["C", 0.1667, 0.1667, 0.1326], ["C", 0.3333, 0.5, 0.1326], ["C", 0.5, 0.8333, 0.1326], ["C", 0.5, 0.3333, 0.1326], ["C", 0.6667, 0.6667, 0.1326], ["C", 0.8333, 0.0, 0.1326], ["C", 0.6667, 0.1667, 0.1326], ["C", 0.8333, 0.5, 0.1326], ["C", 0.0, 0.8333, 0.1326], ["C", 0.0, 0.3333, 0.1326], ["Si", 0.1667, 0.6667, 0.1767], ["Si", 0.3333, 0.0, 0.1767], ["Si", 0.1667, 0.1667, 0.1767], ["Si", 0.3333, 0.5, 0.1767], ["Si", 0.5, 0.8333, 0.1767], ["Si", 0.5, 0.3333, 0.1767], ["Si", 0.6667, 0.6667, 0.1767], ["Si", 0.8333, 0.0, 0.1767], ["Si", 0.6667, 0.1667, 0.1767], ["Si", 0.8333, 0.5, 0.1767], ["Si", 0.0, 0.8333, 0.1767], ["Si", 0.0, 0.3333, 0.1767], ["C", 1.0, 0.5, 0.1913], ["C", 0.1667, 0.8333, 0.1913], ["C", 0.0, 0.0, 0.1913], ["C", 0.1667, 0.3333, 0.1913], ["C", 0.3333, 0.6667, 0.1913], ["C", 0.3333, 0.1667, 0.1913], ["C", 0.5, 0.5, 0.1913], ["C", 0.6667, 0.8333, 0.1913], ["C", 0.5, 1.0, 0.1913], ["C", 0.6667, 0.3333, 0.1913], ["C", 0.8333, 0.6667, 0.1913], ["C", 0.8333, 0.1667, 0.1913], ["Si", 1.0, 0.5, 0.2356], ["Si", 0.1667, 0.8333, 0.2356], ["Si", 0.0, 0.0, 0.2356], ["Si", 0.1667, 0.3333, 0.2356], ["Si", 0.3333, 0.6667, 0.2356], ["Si", 0.3333, 0.1667, 0.2356], ["Si", 0.5, 0.5, 0.2356], ["Si", 0.6667, 0.8333, 0.2356], ["Si", 0.5, 1.0, 0.2356], ["Si", 0.6667, 0.3333, 0.2356], ["Si", 0.8333, 0.6667, 0.2356], ["Si", 0.8333, 0.1667, 0.2356], ["C", 0.1667, 0.6667, 0.2504], ["C", 0.3333, 0.0, 0.2504], ["C", 0.1667, 0.1667, 0.2504], ["C", 0.3333, 0.5, 0.2504], ["C", 0.5, 0.8333, 0.2504], ["C", 0.5, 0.3333, 0.2504], ["C", 0.6667, 0.6667, 0.2504], ["C", 0.8333, 0.0, 0.2504], ["C", 0.6667, 0.1667, 0.2504], ["C", 0.8333, 0.5, 0.2504], ["C", 0.0, 0.8333, 0.2504], ["C", 0.0, 0.3333, 0.2504], ["H", 0.1667, 0.6667, 0.2754], ["H", 0.3333, 0.0, 0.2754], ["H", 0.1667, 0.1667, 0.2754], ["H", 0.3333, 0.5, 0.2754], ["H", 0.5, 0.8333, 0.2754], ["H", 0.5, 0.3333, 0.2754], ["H", 0.6667, 0.6667, 0.2754], ["H", 0.8333, 0.0, 0.2754], ["H", 0.6667, 0.1667, 0.2754], ["H", 0.8333, 0.5, 0.2754], ["H", 0.0, 0.8333, 0.2754], ["H", 0.0, 0.3333, 0.2754], ["O", 0.495, 0.7058, 0.9182], ["Ti", 0.6527, 0.4759, 0.7015], ["O", 0.7881, 0.4506, 0.7303], ["O", 0.015, 0.2653, 0.8666], ["O", 0.3205, 0.1564, 0.6779], ["O", 0.6823, 0.479, 0.7832], ["Ti", 0.8447, 0.0844, 0.8634], ["Ti", 0.6293, 0.2982, 0.7571], ["O", 0.5275, 0.0115, 0.6787], ["O", 0.5001, 0.1688, 0.906], ["O", 0.8087, 0.6675, 0.6816], ["O", 0.3445, 0.7277, 0.8397], ["O", 0.3405, 0.4502, 0.7366], ["O", 0.0044, 0.336, 0.7329], ["O", 0.7371, 0.9155, 0.7888], ["O", 0.5119, 0.6258, 0.7922], ["O", 0.7519, 0.2697, 0.7918], ["Ti", 0.346, 0.508, 0.9356], ["O", 0.5142, 0.344, 0.7301], ["Ti", 0.9012, 0.9359, 0.8096], ["O", 0.4867, 0.5134, 0.9624], ["Hf", 0.2677, 0.862, 0.837], ["O", 0.8982, 0.946, 0.856], ["O", 0.676, 0.845, 0.9635], ["O", 0.0989, 0.7662, 0.7371], ["O", 0.3264, 0.0217, 0.7324], ["O", 0.2682, 0.2922, 0.7921], ["Ti", 0.3264, 0.288, 0.7503], ["O", 0.6163, 0.6664, 0.7303], ["O", 0.8126, 0.6505, 0.9634], ["O", 0.8153, 0.1455, 0.9613], ["O", 0.329, 0.1521, 0.9603], ["Hf", 0.6733, 0.1625, 0.9308], ["O", 0.1749, 0.8603, 0.6788], ["O", 0.8253, 0.004, 0.7255], ["O", 0.2535, 0.4507, 0.839], ["O", 0.009, 0.4972, 0.8364], ["Hf", 0.011, 0.5326, 0.7289], ["O", 0.5033, 0.0235, 0.9598], ["O", 0.5024, 0.8469, 0.7297], ["O", 0.0765, 0.8188, 0.8535], ["Ti", 0.1137, 0.4635, 0.8639], ["Ti", 0.8168, 0.9486, 0.9369], ["O", 0.9646, 0.5776, 0.7792], ["Ti", 0.5846, 0.6385, 0.8968], ["Ti", 0.7934, 0.8239, 0.7114], ["O", 0.148, 0.002, 0.9061], ["Ti", 0.1349, 0.2528, 0.8239], ["O", 0.5119, 0.4941, 0.6784], ["O", 0.6465, 0.1408, 0.7387], ["O", 0.8322, 0.1605, 0.6809], ["O", 0.1796, 0.5414, 0.9029], ["Ti", 0.3197, 0.0358, 0.9267], ["O", 0.0075, 0.5206, 0.6822], ["Hf", 0.1855, 0.7004, 0.9303], ["O", 0.4015, 0.0682, 0.8382], ["O", 0.692, 0.0583, 0.8405], ["O", 0.1563, 0.1534, 0.7295], ["O", 0.6917, 0.3338, 0.9614], ["O", 0.1903, 0.3603, 0.9597], ["O", 0.6722, 0.8409, 0.6796], ["O", 0.8339, 0.733, 0.8045], ["O", 0.134, 0.3059, 0.6793], ["O", 0.9975, 0.6901, 0.9095], ["O", 0.5777, 0.6797, 0.8558], ["O", 0.4533, 0.2189, 0.7803], ["O", 0.3094, 0.6586, 0.9618], ["Ti", 0.6527, 0.0209, 0.7096], ["O", 0.8622, 0.767, 0.7462], ["O", 0.054, 0.9652, 0.7873], ["O", 0.0011, 0.5315, 0.9601], ["O", 0.6733, 0.5116, 0.9022], ["O", 0.9757, 0.9992, 0.961], ["Ti", 0.431, 0.6237, 0.8294], ["O", 0.9448, 0.1407, 0.8128], ["Ti", 0.3768, 0.21, 0.8216], ["Ti", 0.0146, 0.7768, 0.7739], ["O", 0.3506, 0.6505, 0.6805], ["O", 0.9961, 0.9842, 0.682], ["O", 0.7666, 0.0548, 0.9046], ["O", 0.6616, 0.3455, 0.6768], ["O", 0.4795, 0.346, 0.8498], ["Ti", 0.6831, 0.6482, 0.7748], ["O", 0.2086, 0.8332, 0.7926], ["O", 0.3092, 0.8748, 0.9056], ["O", 0.249, 0.6415, 0.7402], ["O", 0.7402, 0.4133, 0.8467], ["Ti", 0.6117, 0.347, 0.8784], ["O", 0.8099, 0.8119, 0.9087], ["O", 0.1914, 0.1424, 0.8412], ["O", 0.4068, 0.4558, 0.9021], ["Hf", 0.8298, 0.523, 0.9325], ["Ti", 0.9989, 0.8547, 0.8873], ["Ti", 0.0062, 0.1975, 0.7104], ["O", 0.7793, 0.3411, 0.9044], ["Ti", 0.8411, 0.4488, 0.8107], ["O", 0.1881, 0.8527, 0.9612], ["Ti", 0.6802, 0.0508, 0.7972], ["Ti", 0.1991, 0.0131, 0.7037], ["O", 0.4947, 0.9512, 0.7885], ["Ti", 0.4071, 0.6382, 0.72], ["Hf", 0.3337, 0.8592, 0.7532]]}, "structure_after_r2scan": {"lattice_angstrom": [[9.228, 5.328, 0.0], [-9.228, 5.328, 0.0], [0.0, 0.0, 42.748]], "sites_fractional": [["Si", 0.0015, 0.5016, 0.6437], ["Si", 0.168, 0.834, 0.6408], ["Si", 0.9984, 0.9944, 0.6423], ["Si", 0.1618, 0.3267, 0.6415], ["Si", 0.3358, 0.6625, 0.6419], ["Si", 0.3328, 0.1636, 0.6398], ["Si", 0.4997, 0.4969, 0.641], ["Si", 0.6668, 0.8323, 0.6409], ["Si", 0.5027, 0.9992, 0.6402], ["Si", 0.6659, 0.333, 0.639], ["Si", 0.8302, 0.6655, 0.642], ["Si", 0.8341, 0.1657, 0.6417], ["C", 0.1689, 0.6661, 0.6281], ["C", 0.3353, 0.9986, 0.6259], ["C", 0.1642, 0.1619, 0.6267], ["C", 0.331, 0.4942, 0.6272], ["C", 0.4998, 0.8305, 0.6265], ["C", 0.4981, 0.3309, 0.6256], ["C", 0.6655, 0.6655, 0.6264], ["C", 0.8346, 0.9992, 0.6269], ["C", 0.6688, 0.167, 0.6262], ["C", 0.8353, 0.5015, 0.6272], ["C", 0.9983, 0.8298, 0.6269], ["C", 0.999, 0.3341, 0.6274], ["Si", 0.1671, 0.6664, 0.583], ["Si", 0.3339, 0.9996, 0.582], ["Si", 0.1657, 0.1655, 0.5824], ["Si", 0.3327, 0.4986, 0.5826], ["Si", 0.4997, 0.8325, 0.5823], ["Si", 0.4993, 0.3329, 0.5818], ["Si", 0.6665, 0.6665, 0.5823], ["Si", 0.8339, 0.9999, 0.5825], ["Si", 0.6674, 0.1668, 0.5821], ["Si", 0.8344, 0.5009, 0.5826], ["Si", 0.9991, 0.8325, 0.5825], ["Si", 0.9995, 0.3336, 0.5828], ["C", 0.1667, 0.5, 0.5676], ["C", 0.3333, 0.8333, 0.5676], ["C", 0.1667, 1.0, 0.5676], ["C", 0.3333, 0.3333, 0.5676], ["C", 0.5, 0.6667, 0.5676], ["C", 0.5, 0.1667, 0.5676], ["C", 0.6667, 0.5, 0.5676], ["C", 0.8333, 0.8333, 0.5676], ["C", 0.6667, 1.0, 0.5676], ["C", 0.8333, 0.3333, 0.5676], ["C", 0.0, 0.6667, 0.5676], ["C", 0.0, 0.1667, 0.5676], ["Si", 0.1667, 0.5, 0.5233], ["Si", 0.3333, 0.8333, 0.5233], ["Si", 0.1667, 1.0, 0.5233], ["Si", 0.3333, 0.3333, 0.5233], ["Si", 0.5, 0.6667, 0.5233], ["Si", 0.5, 0.1667, 0.5233], ["Si", 0.6667, 0.5, 0.5233], ["Si", 0.8333, 0.8333, 0.5233], ["Si", 0.6667, 1.0, 0.5233], ["Si", 0.8333, 0.3333, 0.5233], ["Si", 0.0, 0.6667, 0.5233], ["Si", 0.0, 0.1667, 0.5233], ["C", 0.1667, 0.6667, 0.5085], ["C", 0.3333, 0.0, 0.5085], ["C", 0.1667, 0.1667, 0.5085], ["C", 0.3333, 0.5, 0.5085], ["C", 0.5, 0.8333, 0.5085], ["C", 0.5, 0.3333, 0.5085], ["C", 0.6667, 0.6667, 0.5085], ["C", 0.8333, 0.0, 0.5085], ["C", 0.6667, 0.1667, 0.5085], ["C", 0.8333, 0.5, 0.5085], ["C", 0.0, 0.8333, 0.5085], ["C", 0.0, 0.3333, 0.5085], ["Si", 0.1667, 0.6667, 0.4643], ["Si", 0.3333, 0.0, 0.4643], ["Si", 0.1667, 0.1667, 0.4643], ["Si", 0.3333, 0.5, 0.4643], ["Si", 0.5, 0.8333, 0.4643], ["Si", 0.5, 0.3333, 0.4643], ["Si", 0.6667, 0.6667, 0.4643], ["Si", 0.8333, 0.0, 0.4643], ["Si", 0.6667, 0.1667, 0.4643], ["Si", 0.8333, 0.5, 0.4643], ["Si", 0.0, 0.8333, 0.4643], ["Si", 0.0, 0.3333, 0.4643], ["C", 1.0, 0.5, 0.4498], ["C", 0.1667, 0.8333, 0.4498], ["C", 0.0, 0.0, 0.4498], ["C", 0.1667, 0.3333, 0.4498], ["C", 0.3333, 0.6667, 0.4498], ["C", 0.3333, 0.1667, 0.4498], ["C", 0.5, 0.5, 0.4498], ["C", 0.6667, 0.8333, 0.4498], ["C", 0.5, 1.0, 0.4498], ["C", 0.6667, 0.3333, 0.4498], ["C", 0.8333, 0.6667, 0.4498], ["C", 0.8333, 0.1667, 0.4498], ["Si", 1.0, 0.5, 0.4055], ["Si", 0.1667, 0.8333, 0.4055], ["Si", 0.0, 0.0, 0.4055], ["Si", 0.1667, 0.3333, 0.4055], ["Si", 0.3333, 0.6667, 0.4055], ["Si", 0.3333, 0.1667, 0.4055], ["Si", 0.5, 0.5, 0.4055], ["Si", 0.6667, 0.8333, 0.4055], ["Si", 0.5, 1.0, 0.4055], ["Si", 0.6667, 0.3333, 0.4055], ["Si", 0.8333, 0.6667, 0.4055], ["Si", 0.8333, 0.1667, 0.4055], ["C", 0.1667, 0.6667, 0.3907], ["C", 0.3333, 0.0, 0.3907], ["C", 0.1667, 0.1667, 0.3907], ["C", 0.3333, 0.5, 0.3907], ["C", 0.5, 0.8333, 0.3907], ["C", 0.5, 0.3333, 0.3907], ["C", 0.6667, 0.6667, 0.3907], ["C", 0.8333, 0.0, 0.3907], ["C", 0.6667, 0.1667, 0.3907], ["C", 0.8333, 0.5, 0.3907], ["C", 0.0, 0.8333, 0.3907], ["C", 0.0, 0.3333, 0.3907], ["H", 0.1667, 0.6667, 0.3657], ["H", 0.3333, 0.0, 0.3657], ["H", 0.1667, 0.1667, 0.3657], ["H", 0.3333, 0.5, 0.3657], ["H", 0.5, 0.8333, 0.3657], ["H", 0.5, 0.3333, 0.3657], ["H", 0.6667, 0.6667, 0.3657], ["H", 0.8333, 0.0, 0.3657], ["H", 0.6667, 0.1667, 0.3657], ["H", 0.8333, 0.5, 0.3657], ["H", 0.0, 0.8333, 0.3657], ["H", 0.0, 0.3333, 0.3657], ["Si", 0.9996, 0.5046, 0.9989], ["Si", 0.1699, 0.838, 0.9994], ["Si", 0.9965, 0.0002, 0.9995], ["Si", 0.1699, 0.3374, 0.9977], ["Si", 0.33, 0.6655, 0.0003], ["Si", 0.3322, 0.1649, 0.9981], ["Si", 0.4982, 0.5027, 0.0], ["Si", 0.6656, 0.8334, 0.002], ["Si", 0.4985, 0.0023, 0.9989], ["Si", 0.6689, 0.3331, 0.0002], ["Si", 0.8286, 0.6645, 0.0006], ["Si", 0.8311, 0.1635, 0.0], ["C", 0.1655, 0.669, 0.0144], ["C", 0.3339, 0.002, 0.0147], ["C", 0.1661, 0.1677, 0.0127], ["C", 0.3321, 0.5011, 0.0152], ["C", 0.4976, 0.8343, 0.0138], ["C", 0.4999, 0.3337, 0.0128], ["C", 0.6648, 0.6668, 0.0155], ["C", 0.8329, 0.0003, 0.0158], ["C", 0.6659, 0.166, 0.0147], ["C", 0.8331, 0.5001, 0.015], ["C", 0.9995, 0.8338, 0.0133], ["C", 0.9998, 0.335, 0.0122], ["Si", 0.1661, 0.6669, 0.0587], ["Si", 0.3336, 0.0004, 0.0587], ["Si", 0.1667, 0.167, 0.0579], ["Si", 0.3329, 0.5, 0.0588], ["Si", 0.4992, 0.8336, 0.0586], ["Si", 0.4997, 0.333, 0.0581], ["Si", 0.666, 0.6664, 0.0592], ["Si", 0.8335, 0.0002, 0.0593], ["Si", 0.6663, 0.1662, 0.0588], ["Si", 0.8334, 0.4997, 0.0589], ["Si", 0.0002, 0.8335, 0.0583], ["Si", 0.0001, 0.3338, 0.0579], ["C", 0.1667, 0.5, 0.0735], ["C", 0.3333, 0.8333, 0.0735], ["C", 0.1667, 1.0, 0.0735], ["C", 0.3333, 0.3333, 0.0735], ["C", 0.5, 0.6667, 0.0735], ["C", 0.5, 0.1667, 0.0735], ["C", 0.6667, 0.5, 0.0735], ["C", 0.8333, 0.8333, 0.0735], ["C", 0.6667, 1.0, 0.0735], ["C", 0.8333, 0.3333, 0.0735], ["C", 0.0, 0.6667, 0.0735], ["C", 0.0, 0.1667, 0.0735], ["Si", 0.1667, 0.5, 0.1178], ["Si", 0.3333, 0.8333, 0.1178], ["Si", 0.1667, 1.0, 0.1178], ["Si", 0.3333, 0.3333, 0.1178], ["Si", 0.5, 0.6667, 0.1178], ["Si", 0.5, 0.1667, 0.1178], ["Si", 0.6667, 0.5, 0.1178], ["Si", 0.8333, 0.8333, 0.1178], ["Si", 0.6667, 1.0, 0.1178], ["Si", 0.8333, 0.3333, 0.1178], ["Si", 0.0, 0.6667, 0.1178], ["Si", 0.0, 0.1667, 0.1178], ["C", 0.1667, 0.6667, 0.1326], ["C", 0.3333, 0.0, 0.1326], ["C", 0.1667, 0.1667, 0.1326], ["C", 0.3333, 0.5, 0.1326], ["C", 0.5, 0.8333, 0.1326], ["C", 0.5, 0.3333, 0.1326], ["C", 0.6667, 0.6667, 0.1326], ["C", 0.8333, 0.0, 0.1326], ["C", 0.6667, 0.1667, 0.1326], ["C", 0.8333, 0.5, 0.1326], ["C", 0.0, 0.8333, 0.1326], ["C", 0.0, 0.3333, 0.1326], ["Si", 0.1667, 0.6667, 0.1767], ["Si", 0.3333, 0.0, 0.1767], ["Si", 0.1667, 0.1667, 0.1767], ["Si", 0.3333, 0.5, 0.1767], ["Si", 0.5, 0.8333, 0.1767], ["Si", 0.5, 0.3333, 0.1767], ["Si", 0.6667, 0.6667, 0.1767], ["Si", 0.8333, 0.0, 0.1767], ["Si", 0.6667, 0.1667, 0.1767], ["Si", 0.8333, 0.5, 0.1767], ["Si", 0.0, 0.8333, 0.1767], ["Si", 0.0, 0.3333, 0.1767], ["C", 1.0, 0.5, 0.1913], ["C", 0.1667, 0.8333, 0.1913], ["C", 0.0, 0.0, 0.1913], ["C", 0.1667, 0.3333, 0.1913], ["C", 0.3333, 0.6667, 0.1913], ["C", 0.3333, 0.1667, 0.1913], ["C", 0.5, 0.5, 0.1913], ["C", 0.6667, 0.8333, 0.1913], ["C", 0.5, 1.0, 0.1913], ["C", 0.6667, 0.3333, 0.1913], ["C", 0.8333, 0.6667, 0.1913], ["C", 0.8333, 0.1667, 0.1913], ["Si", 1.0, 0.5, 0.2356], ["Si", 0.1667, 0.8333, 0.2356], ["Si", 0.0, 0.0, 0.2356], ["Si", 0.1667, 0.3333, 0.2356], ["Si", 0.3333, 0.6667, 0.2356], ["Si", 0.3333, 0.1667, 0.2356], ["Si", 0.5, 0.5, 0.2356], ["Si", 0.6667, 0.8333, 0.2356], ["Si", 0.5, 1.0, 0.2356], ["Si", 0.6667, 0.3333, 0.2356], ["Si", 0.8333, 0.6667, 0.2356], ["Si", 0.8333, 0.1667, 0.2356], ["C", 0.1667, 0.6667, 0.2504], ["C", 0.3333, 0.0, 0.2504], ["C", 0.1667, 0.1667, 0.2504], ["C", 0.3333, 0.5, 0.2504], ["C", 0.5, 0.8333, 0.2504], ["C", 0.5, 0.3333, 0.2504], ["C", 0.6667, 0.6667, 0.2504], ["C", 0.8333, 0.0, 0.2504], ["C", 0.6667, 0.1667, 0.2504], ["C", 0.8333, 0.5, 0.2504], ["C", 0.0, 0.8333, 0.2504], ["C", 0.0, 0.3333, 0.2504], ["H", 0.1667, 0.6667, 0.2754], ["H", 0.3333, 0.0, 0.2754], ["H", 0.1667, 0.1667, 0.2754], ["H", 0.3333, 0.5, 0.2754], ["H", 0.5, 0.8333, 0.2754], ["H", 0.5, 0.3333, 0.2754], ["H", 0.6667, 0.6667, 0.2754], ["H", 0.8333, 0.0, 0.2754], ["H", 0.6667, 0.1667, 0.2754], ["H", 0.8333, 0.5, 0.2754], ["H", 0.0, 0.8333, 0.2754], ["H", 0.0, 0.3333, 0.2754], ["O", 0.4946, 0.6961, 0.9168], ["Ti", 0.656, 0.4763, 0.7026], ["O", 0.7889, 0.4469, 0.7302], ["O", 0.9955, 0.2643, 0.8591], ["O", 0.324, 0.1518, 0.6782], ["O", 0.6755, 0.4649, 0.7838], ["Ti", 0.8372, 0.0796, 0.8643], ["Ti", 0.6194, 0.2783, 0.7559], ["O", 0.5248, 0.0045, 0.678], ["O", 0.5023, 0.158, 0.9056], ["O", 0.8122, 0.6658, 0.6813], ["O", 0.3745, 0.7359, 0.8395], ["O", 0.3443, 0.445, 0.7353], ["O", 0.0057, 0.3253, 0.7332], ["O", 0.754, 0.8786, 0.7903], ["O", 0.5139, 0.6218, 0.7902], ["O", 0.7481, 0.2586, 0.7888], ["Ti", 0.3466, 0.5021, 0.9355], ["O", 0.5134, 0.3378, 0.7295], ["Ti", 0.9371, 0.9235, 0.8144], ["O", 0.4888, 0.5117, 0.9622], ["Hf", 0.2282, 0.8036, 0.8399], ["O", 0.898, 0.9505, 0.8588], ["O", 0.673, 0.8392, 0.9636], ["O", 0.1039, 0.7478, 0.7367], ["O", 0.3274, 0.0037, 0.7323], ["O", 0.2698, 0.2851, 0.7913], ["Ti", 0.3285, 0.2845, 0.7502], ["O", 0.6298, 0.6674, 0.7306], ["O", 0.8103, 0.6451, 0.963], ["O", 0.8146, 0.1401, 0.9616], ["O", 0.3301, 0.1468, 0.9598], ["Hf", 0.6716, 0.1582, 0.9318], ["O", 0.1719, 0.8552, 0.6786], ["O", 0.8288, 0.0011, 0.726], ["O", 0.2509, 0.4464, 0.838], ["O", 0.0686, 0.5707, 0.8442], ["Hf", 0.0093, 0.5195, 0.7286], ["O", 0.5013, 0.0167, 0.9601], ["O", 0.5088, 0.8383, 0.7288], ["O", 0.049, 0.8212, 0.8514], ["Ti", 0.1191, 0.4642, 0.8652], ["Ti", 0.815, 0.9445, 0.9375], ["O", 0.9684, 0.5577, 0.7786], ["Ti", 0.5842, 0.6245, 0.8965], ["Ti", 0.8089, 0.8273, 0.7105], ["O", 0.1492, 0.9991, 0.9071], ["Ti", 0.1297, 0.2476, 0.8216], ["O", 0.5143, 0.4969, 0.6792], ["O", 0.6459, 0.1362, 0.7346], ["O", 0.8327, 0.1545, 0.6805], ["O", 0.1883, 0.5315, 0.9049], ["Ti", 0.3189, 0.0278, 0.9265], ["O", 0.007, 0.5116, 0.682], ["Hf", 0.1854, 0.6922, 0.9307], ["O", 0.3559, 0.0174, 0.8364], ["O", 0.6928, 0.045, 0.8371], ["O", 0.1592, 0.1462, 0.7293], ["O", 0.6903, 0.3299, 0.9615], ["O", 0.1921, 0.3572, 0.9598], ["O", 0.675, 0.8405, 0.6796], ["O", 0.8536, 0.721, 0.8032], ["O", 0.136, 0.3021, 0.6793], ["O", 0.9985, 0.6833, 0.9094], ["O", 0.5814, 0.6556, 0.8548], ["O", 0.4482, 0.1976, 0.7794], ["O", 0.3132, 0.6554, 0.9618], ["Ti", 0.6543, 0.0127, 0.7072], ["O", 0.8824, 0.7793, 0.7448], ["O", 0.0839, 0.9507, 0.7896], ["O", 0.0008, 0.5276, 0.96], ["O", 0.6822, 0.5048, 0.8992], ["O", 0.9744, 0.9953, 0.9611], ["Ti", 0.4339, 0.6147, 0.8292], ["O", 0.948, 0.1156, 0.8065], ["Ti", 0.3594, 0.1729, 0.8208], ["Ti", 0.0242, 0.7615, 0.7735], ["O", 0.3508, 0.6488, 0.6799], ["O", 0.9945, 0.9811, 0.6818], ["O", 0.7634, 0.05, 0.9049], ["O", 0.6626, 0.3476, 0.677], ["O", 0.481, 0.3057, 0.8477], ["Ti", 0.6954, 0.6871, 0.7755], ["O", 0.2121, 0.797, 0.7929], ["O", 0.2988, 0.862, 0.9037], ["O", 0.2579, 0.6317, 0.7395], ["O", 0.7605, 0.3921, 0.8464], ["Ti", 0.6261, 0.3359, 0.8766], ["O", 0.8104, 0.8075, 0.9097], ["O", 0.1752, 0.1311, 0.8403], ["O", 0.4111, 0.445, 0.9025], ["Hf", 0.8278, 0.5171, 0.9325], ["Ti", 0.9952, 0.8473, 0.8897], ["Ti", 0.0096, 0.1901, 0.71], ["O", 0.7848, 0.3344, 0.9054], ["Ti", 0.8071, 0.4402, 0.8048], ["O", 0.1912, 0.8485, 0.9608], ["Ti", 0.7053, 0.0388, 0.7953], ["Ti", 0.2055, 0.0076, 0.7039], ["O", 0.5239, 0.9468, 0.7847], ["Ti", 0.4136, 0.633, 0.7184], ["Hf", 0.3405, 0.845, 0.7538]]}, "definitions": "The barrier for holes is the channel's valence edge less the insulator's, and that for electrons is the insulator's conduction edge less the channel's. By our own rule, the glass's valence edge passes over one filled level for every 20 anions, which in oxides usually puts it 0.2 to 0.7 eV under the highest, and with nitrogen can put it further. Its conduction edge passes over up to as many empty levels that are spread over fewer than ten atoms.", "run_times": ["r²SCAN and HSE06 on the channel's crystal (8 atoms): 8 s on 16 vCPUs (Intel Xeon).", "melt, quench and vibrations of the glass with PET-MAD, 6 runs (105 atoms): 1,801 to 2,863 s each on 4 vCPUs (AMD EPYC).", "r²SCAN relaxation of the glass in the DFT code, 6 runs (105 atoms): 238 to 705 s each on 16 vCPUs (AMD EPYC, Intel Xeon).", "levels of the glass in the DFT code, once with HSE06 and twice with dielectric-dependent PBE0, 6 runs (105 atoms): 349 to 1,155 s each on 16 vCPUs (AMD EPYC, Intel Xeon).", "melt and quench of the insulator on the channel with PET-MAD, 10 runs (270 atoms): 1,122 to 3,413 s each on 16 vCPUs (AMD EPYC, Intel Xeon).", "r²SCAN relaxation of the stack in the DFT code, 10 runs (366 atoms): 233 to 692 s each on 16 vCPUs (AMD EPYC, Intel Xeon)."]}